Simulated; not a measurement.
{"film": "amorphous In–Ga–Zn oxide (In:Ga:Zn = 4:1:1)", "defect": "an oxygen vacancy", "method": "Plane-wave PAW DFT in VASP 6.6.1, with the potentials In_d, Ga_d_GW, Zn, O and H, at 450 eV, in a periodic amorphous cell of about 72 metal atoms, made self-consistent at the one k-point (¼, ¼, ¼). Each run begins with a rough one in PBEsol, which in a charged cell gives a BRMIX warning, as it starts from neutral atoms. Every run is a single point at a structure that r²SCAN relaxed in our DFT code, in a cell that a learned potential had quenched. A defect's structure is a minimum from a search about one site. It needn't be the lowest there, nor its charge the stable one. The cell has one defect for about 100 O, and a uniform background cancels any charge. Its O are matched to the perfect film's by the least movement, which also names any vacant site, and a distance from the defect is from the nearest of that site and its H. r²SCAN and LAK are meta-GGAs, and HSE06 is a screened hybrid. A shift is a core electron's binding energy, as XPS sees it, less its element's mean in the perfect cell. An initial-state shift has no hole, and is that of the depth of r²SCAN's 1s level, for the metals too. A shift with the hole comes from the cost in total energy of taking an electron from one atom's O 1s, In 3d, Ga 2p or Zn 2p shell and out of the cell, while the valence electrons relax, without spin, and the atoms and the other core electrons are held. That cost less the 1s level's depth is set against its mean over eight O, or two atoms of that metal, drawn at random from the perfect cell, and the difference is added to the initial-state shift. A defect's cell is aligned with the perfect one on the levels of the half of the atoms that lie furthest from the defect. The atoms described are any hydroxyl's O, the nearest metal to any H on metal and, where electrons are trapped, the nearby metal or pair of metals whose spheres gain most s electrons in r²SCAN. Beside an H, those must also match the metals that hold the electrons in our DFT code. If that leaves no O or no metal, the most changed one is added, which is that within 4 Å whose 1s level the defect moves most, up or down. In, Ga and Zn count as bonded to O within 2.65, 2.35 and 2.5 Å, and to H within 2.45, 2.2 and 2.25, and H to O within 1.3.", "film's_making": "The film is modelled by 7 cubic, periodic and stoichiometric cells of 174 atoms, with no surface and no hydrogen of their own. A learned potential cooled each from a melt, at 10 K/ps from 1,900 to 700 K, at no pressure. 1 more of this film's cells was dropped for beginning to crystallise. r²SCAN relaxed the cells to zero pressure, though a cube keeps a shear stress of about 1 GPa, and aged them: it put a vacancy (neutral, and +2) or a proton at each O, or a hydride beside each metal atom, relaxed, undid that and relaxed again, and kept any form that was over 0.04 eV lower with no O–O or metal–metal bond. A wider search can still find lower ones. A sputtered or ALD film isn't made so, and its structure may differ.", "known_errors": "An initial-state shift can have the wrong sign beside a defect: in our first 450 or so defects, r²SCAN's hole added 0.4 to 1.0 eV at a hydroxyl, and took 0.3 to 1.0 eV from a metal with trapped electrons, 0.2 ± 0.1 from a hydride's metal and 0.1 ± 0.2 from an O beside a vacancy. Beside a charged defect that was alone, with no free carriers, the shifts would be roughly 0.2 eV higher for each positive charge and lower for each negative one, which can be 100% of them, and that isn't added. The few drawn atoms leave the zero of the shifts with a hole unsure by about 0.04 eV, or 8% of a shift of 0.5 eV. In five defects' cells, a cutoff of 600 eV or four k-points moved r²SCAN's shifts by at most 0.01 eV, or 2% of their mean size. Between gases, such shifts were within about 5% of those of PySCF with all electrons, though each metal had only two or three gases. No larger cell was tried, and no second code has repeated a film.", "lab_check": "Against hydroxyls' measured O 1s shifts in eight crystalline hydroxides and oxyhydroxides, r²SCAN's were 14% (0.16 eV) off on average, mostly too small, which passes our bar of 25%. LAK's and HSE06's were 12% off. In amorphous InGaZnO₄, ZnGa₂O₄ and ZnAl₂O₄, seven separations of O 1s from a metal's line, less the same in that metal's own oxide, were 92% (0.23 eV) off in r²SCAN, which misses that bar, though the sources themselves scatter by 0.1 to 0.3 eV. The shifts of metal–metal bonds in GaSe and InSe had the right sign and were 33% too small, but are too few for a test. No shift at a vacancy or a hydride was checked.", "series": "XPS shifts: oxygen vacancies in amorphous In–Ga–Zn oxide (In:Ga:Zn = 4:1:1)", "cell": {"name": "cell 7, site 169", "atoms_with_no_defect": "In48 Ga12 Zn12 O102", "side_Å": 13.24, "film's_density_g/cm³": 6.37}, "charge": "+2", "metals_about_the_vacant_site_in_the_perfect_film": "In4", "atoms_within_4_Å_of_the_defect_or_described_below,_by_their_numbers_in_this_cell,_xyz_in_Å": "the vacant site: 0.00 0.00 0.00; In 1: 0.37 1.94 0.98; O 167: 1.85 0.54 1.35; In 10: -1.81 -0.70 1.56; In 25: -0.62 1.31 -2.05; O 172: 1.06 -1.90 -1.29; O 129: -1.41 2.18 -0.20; In 33: 2.46 -0.94 -0.07; O 100: -1.83 -0.39 -1.91; O 132: -0.79 0.92 2.42; In 32: -1.10 -2.44 -1.50; O 149: 0.95 2.83 -0.87; O 85: -1.89 -2.47 0.51; O 84: 1.11 0.70 -2.92; O 120: 0.13 -1.78 2.68; In 45: 1.13 0.21 3.41; O 83: -3.53 0.39 0.81; Ga 50: 1.25 -3.10 2.03; O 92: 2.81 -2.49 1.27; In 14: 1.44 -1.26 -3.49; O 151: 3.91 0.27 -0.75", "about_this_form": ["The perfect film here is a lower form of the cell, to which the search for this defect led, though the drawn atoms are the first form's."], "atoms": [{"line": "O 1s of atom 167", "is": "the most changed O within 4 Å", "neighbours_(and_how_many_O_each_metal_has)": "In at 2.07 Å (5 O), In at 2.14 Å (4 O), In at 2.20 Å (6 O)", "from_the_defect_Å": 2.36, "in_the_perfect_film": "In at 2.14 Å (6 O), In at 2.18 Å (6 O), In at 2.24 Å (5 O), In at 2.40 Å (5 O)", "moved_from_there_Å": 0.47, "initial-state_shift_in_r²SCAN_eV": 0.67, "of_which_the_change_from_the_perfect_film_eV": 0.61, "shift_with_the_hole_eV": {"r²SCAN": 0.5, "LAK": 0.56, "HSE06": 0.55}}, {"line": "In 3d of atom 1", "is": "the most changed metal within 4 Å", "neighbours": "O at 2.07, 2.09, 2.11, 2.14 and 2.15 Å; nearest metal In at 2.96 Å", "from_the_defect_Å": 2.2, "in_the_perfect_film": "O at 2.11, 2.14, 2.15, 2.15, 2.18 and 2.23 Å; nearest metal In at 3.00 Å", "moved_from_there_Å": 0.04, "initial-state_shift_in_r²SCAN_eV": 0.49, "of_which_the_change_from_the_perfect_film_eV": 0.66, "shift_with_the_hole_eV": {"r²SCAN": 0.51, "LAK": 0.5, "HSE06": 0.56}}], "other_atoms_within_4_Å": {"columns": "the atom (and its neighbours), its distance from the defect in Å, its initial-state shift in r²SCAN, and the change in that from the perfect film, in eV", "rows": ["In 10 (5 O, was 6 O) 2.49 0.74 0.51", "In 25 (5 O, was 6 O) 2.51 0.42 0.55", "O 172 (In3Zn) 2.53 0.92 0.55", "O 129 (In4) 2.60 0.51 0.59", "In 33 (4 O, was 5 O) 2.64 0.68 0.48", "O 100 (In3Zn) 2.67 0.28 0.38", "O 132 (In4) 2.71 0.57 0.57", "In 32 (6 O) 3.07 0.47 0.13", "O 149 (In4) 3.11 0.59 0.38", "O 85 (In3) 3.15 0.72 0.30", "O 84 (In3) 3.20 -0.06 0.34", "O 120 (In3Ga) 3.22 0.55 0.15", "In 45 (6 O) 3.60 0.31 0.25", "O 83 (In3Zn) 3.64 0.20 0.29", "Ga 50 (4 O) 3.91 0.21 0.09", "O 92 (In2Ga) 3.97 0.56 0.21", "In 14 (6 O) 3.98 -0.18 0.20", "O 151 (In2Zn) 3.99 0.01 0.38"]}, "initial-state_shifts_in_r²SCAN_of_the_cell's_101_O": {"mean_change_from_the_perfect_film_of_the_12_within_4_Å_eV": 0.4, "greatest_eV": {"here": 1.28, "at_the_same_sites_in_the_perfect_film": 1.26}, "number_over_+0.8_eV": {"here": 4, "at_the_same_sites_in_the_perfect_film": 3}}, "rough_addition_to_the_shifts_beside_the_defect_if_it_were_alone,_with_no_background_or_free_carriers,_as_a_point_charge_in_the_film's_calculated_static_permittivity_eV": 0.36, "mean_seconds_for_one_hole_on_16_vCPUs,_with_the_last_two_starting_from_r²SCAN's_orbitals": {"the start in PBEsol": 290, "r²SCAN": 536, "LAK": 702, "HSE06": 3214}, "run_times": ["r²SCAN ground state, with core levels and field gradients, in VASP, 2 runs (173 to 174 atoms): 531 to 835 s each on 16 vCPUs (AMD EPYC, Intel Xeon).", "single points with a core hole in r²SCAN, then LAK, then HSE06, in VASP, 2 runs (173 atoms): 4,036 to 5,453 s each on 16 vCPUs (Intel Xeon).", "LAK ground state, with core levels and field gradients, in VASP (173 atoms): 521 s on 16 vCPUs (AMD EPYC).", "HSE06 ground state, with core levels and field gradients, in VASP (173 atoms): 3,397 s on 16 vCPUs (AMD EPYC)."]}